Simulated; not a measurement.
{"formula": "MgWO4", "space_group": "C2/c", "property": "orbital make-up of the electronic states", "method": {"name": "r²SCAN, with Löwdin's projections of the states", "program": "our DFT code", "known_error": "In our tests on 61 crystals, our DFT code and VASP agreed within 0.05 eV on a centre and 1 point on a share nine times in ten, but another choice of orbitals often changes a share by 10 to 60% of itself, and typically moves a centre by 0.1 eV, or by 0.3 for an early metal's d and 0.7 for a metal's p."}, "notes": ["Our DFT code projects the states on free atoms' orbitals, made orthogonal by Löwdin's method, and our own script averages over energy, so counts and shares are approximate.", "A shell's centre is the mean energy of the middle 80% of its filled states, over all its element's atoms, and its marks are the means around their 10% and 90% points. Its count includes its share of the bonds, so a formally empty shell has one too.", "What a shell has below the lowest energy that is counted, as in the 2s bands of N, O and F, is left out, so its count can be short.", "Energies are from the valence-band top, and states are counted down to −12 eV. A shell may have gaps between its marks, so its centre is a mean and needn't be a level. Weight in a distant band can pull a mark far out, and the centre too.", "The shares of the highest filled and the lowest empty state are means over any states that are degenerate with them. Those within 0.3 eV can differ, since a flatter band nearby can outweigh that state.", "The rest of the states lies in shells that aren't named, such as most elements' outer s, or in no orbital, as between the atoms. Most metals' empty p shells aren't projected on, so their neighbours' counts and shares take in part of that weight.", "These states are calculated without spin–orbit coupling, which would split W 5d.", "The remaining notes are on the crystal's structure and ground state.", "In a wide-gap oxide of Ti, V, Nb, Ta, Mo or W, the gap in r²SCAN is typically 0 to 15% below the measured edge of absorption, by our tests."], "caution": "The crystal's structure or ground state is in some doubt; see the notes after the results.", "structure": {"cell": {"a": 10.778, "b": 5.69, "c": 4.845, "beta": 113.28}, "sites": [["Mg", "4c", 0.25, 0.25, 0], ["W", "4e", 0, 0.1932, 0.25], ["O", "8f", 0.1037, 0.0997, 0.653], ["O", "8f", 0.1249, 0.3759, 0.2068]], "relaxed_in": "r²SCAN", "starting_structure": "a calculated one from the Open Quantum Materials Database"}, "values": {"filled_shells": {"W 5d": {"electrons_per_atom": 3.0, "centre_eV": -4.01, "lower_mark_eV": -5.4, "upper_mark_eV": -2.0}, "O 2p": {"electrons_per_atom": 5.0, "centre_eV": -2.3, "lower_mark_eV": -4.9, "upper_mark_eV": -0.5}}, "shares_within_0.3_eV_of_the_valence_band_top_percent": {"O 2p": 97, "W 5d": 1, "the rest": 2}, "shares_within_0.3_eV_of_the_conduction_band_bottom_percent": {"W 5d": 68, "O 2p": 25, "the rest": 7}, "shares_of_the_highest_filled_state_percent": {"O 2p": 98, "the rest": 2}, "shares_of_the_lowest_empty_state_percent": {"W 5d": 69, "O 2p": 23, "the rest": 8}}, "ground_state": {"method": "r²SCAN", "program": "our DFT code", "energy_above_hull_meV_per_atom": 92, "magnetic_order": "none"}, "notes_on_the_results": {"notes": ["The remaining notes are on the crystal's structure and ground state.", "The crystal lies 92 meV per atom above another structure of this formula, a measured one (COD 9013903) in space group P2/c."]}, "run_times": {"this_property": ["Our DFT code, r²SCAN single point with density of states (12 atoms, 150 k-points, 1,573-point k-mesh for the density of states): 21 s on 16 vCPUs (AMD EPYC)."]}}